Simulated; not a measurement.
{"formula": "Ga7AlAs8", "space_group": "F-43m", "property": "a dopant's or impurity's charge states, levels and formation energy", "of": {"defect": "Ba on Al's site"}, "series": ["Guests on Al's site in Ga7AlAs8 (F-43m)", "Ba on Al's site in different crystals"], "results": {"r²SCAN": {"method": {"name": "r²SCAN supercell at one k-point, searched from several starting structures in PBEsol, corrected for its size, and set against HSE06's band edges, with the energies of the states that are stable or nearly so from a larger supercell of 128 atoms at four k-points", "program": "VASP 6.6.1 for the supercells and the alignment of the band edges, and our DFT code for the host's permittivities, gap in HSE06 and competing phases, with our own scripts for the search, the relaxations and the size correction", "known_error": "As it's run here, 23 levels of single acceptors were 0.20 eV from measured ones on average, or 48% of their mean depth, and mostly too deep. It gave no value for 1 more, which may be the harder ones. The tests of the method as it's run here weren't blind: the calculation, and our rules for which values count, were refined after results on those cases had been seen, though nothing was fitted to them. With earlier builds and no larger supercell, a blind test missed our pass mark on 15 acceptors, whose depths were 0.20 eV from measured ones on average (75% of the mean depth), and mostly too large. Localised holes have come out as much as 0.8 eV too deep, which for Zn in Ga₂O₃ was 108% of the measured depth. Formation energies were checked only for 8 interstitial 3d metals in Si, and were 0.43 eV (16%) from measured ones on average, and mostly too low.", "formation_energies": "They are VASP's, all lowered by 0.01 eV, which is our DFT code's difference from it on single points at a charge of −1, each with its own elements. That is because VASP's PAW files here are lighter."}, "values": {"host_band_gap_in_HSE06_eV": 1.48, "stable_charges": [1, 0, -1], "transition_levels": [{"charges": "+1/0", "above_valence_band_eV": null, "below_conduction_band_eV": null}, {"charges": "0/-1", "rests_on": "the carrier's orbital in the distorted cell without it, which avoids self-interaction", "above_valence_band_eV": 0.8, "below_conduction_band_eV": 0.68, "kind": "hole localised at the defect"}], "formation_energy_with_fermi_level_at_valence_band_top_eV": {"+1": 3.33, "0": 3.59, "-1": 4.39}, "formation_energy_with_fermi_level_in_mid_gap_eV": 3.59, "growth_for_these_energies": {"favours_the_defect": "most", "chemical_potentials_from_elements_at_0_K_eV": {"Ba": -2.64, "Al": -1.1}, "in_equilibrium_with": ["solid AlAs from the Materials Project", "solid BaAs₃ from the Materials Project", "solid Ba₃Al₃As₅ from the Materials Project"]}, "unpaired_electrons": {"+1": 0, "0": 1, "-1": 0}}, "bader_charges": {"method": "Bader's partition of r²SCAN's density in our DFT code, on VASP's structures and spins, in units of e. They are usually much smaller than formal charges.", "by_the_cell's_charge": {"+1": {"guest": 1.27, "atom_that_it_replaces": 2.1, "nearest_neighbours": [{"element": "Ga", "count": 3, "mean_charge": 0.71, "in_the_perfect_crystal": 0.77}, {"element": "As", "count": 4, "mean_charge": -0.78, "in_the_perfect_crystal": -1.11}]}, "−1": {"guest": 1.27, "atom_that_it_replaces": 2.1, "nearest_neighbours": [{"element": "Ga", "count": 1, "mean_charge": 0.67, "in_the_perfect_crystal": 0.77}, {"element": "As", "count": 4, "mean_charge": -0.89, "in_the_perfect_crystal": -1.11}]}}}, "second_code": {"method": "Our DFT code repeated the stable states in r²SCAN as single points on VASP's structures and spins, with its own PAW files and its own energies of the elements. It then searched each for a lower electronic state, with the spin free and the atoms held. The structures, the band edges, any change in a larger supercell and any hydrogen-like estimate are taken from the first calculation, so those aren't checked. For a localised carrier only the closed shell at its structure was repeated, since its energy is taken from that.", "levels_above_valence_band": {"(0/−1)": {"VASP_eV": 0.8, "dft_eV": 0.8, "difference_as_percent_of_the_gap": -0.1}}, "formation_energy_from_the_elements_in_mid_gap": {"VASP_eV": 2.06, "dft_eV": 2.05, "difference_as_percent": -0.3}, "search_by_charge": {"+1": "It found no state more than 0.05 eV lower.", "−1": "It found no state more than 0.05 eV lower."}}}, "HSE06": {"method": {"name": "HSE06 supercell at one k-point, with the atoms relaxed from where r²SCAN left them after a search in PBEsol, and corrected for its size, with r²SCAN's changes of energy in a larger supercell of 128 atoms at four k-points", "program": "Our DFT code, after the semilocal runs in VASP 6.6.1, with our own scripts for the search, the relaxations and the size correction", "known_error": "As it's run here, 22 levels of single acceptors were 0.12 eV from measured ones on average, or 29% of their mean depth. It gave no value for 2 more, which may be the harder ones. The tests of the method as it's run here weren't blind: the calculation, and our rules for which values count, were refined after results on those cases had been seen, though nothing was fitted to them. It usually binds a localised hole less deeply than the study in r²SCAN does."}, "values": {"host_band_gap_eV": 1.48, "stable_charges": [1, 0, -1], "transition_levels": [{"charges": "+1/0", "above_valence_band_eV": 0.22, "below_conduction_band_eV": 1.27}, {"charges": "0/-1", "above_valence_band_eV": 0.73, "below_conduction_band_eV": 0.76}], "capture_of_a_carrier": {"charge_before": 0, "captures": "electron", "zero_phonon_line_eV": 0.76, "mean_phonon_energy_meV": null, "huang_rhys_factor": null, "classical_barrier_to_nonradiative_capture_eV": null, "emission_width_at_300_K_eV": null}}}, "DD-RSH-CAM": {"method": {"name": "DD-RSH-CAM supercell at one k-point, with the atoms relaxed from where r²SCAN left them after a search in PBEsol, and corrected for its size, with r²SCAN's changes of energy in a larger supercell of 128 atoms at four k-points", "program": "Our DFT code, after the semilocal runs in VASP 6.6.1, with our own scripts for the search, the relaxations and the size correction", "known_error": "As it's run here, 20 levels of single acceptors were 0.53 eV from measured ones on average, or 122% of their mean depth, and mostly too deep. We count that as a miss. It gave no value for 4 more, which may be the harder ones. The tests of the method as it's run here weren't blind: the calculation, and our rules for which values count, were refined after results on those cases had been seen, though nothing was fitted to them. Localised holes have come out over 1 eV too deep, which for Li in MgO is over 150% of the measured depth."}, "values": {"host_band_gap_eV": 1.71, "stable_charges": [1, 0, -1], "transition_levels": [{"charges": "+1/0", "above_valence_band_eV": 0.3, "below_conduction_band_eV": 1.4}, {"charges": "0/-1", "above_valence_band_eV": 0.79, "below_conduction_band_eV": 0.91}], "capture_of_a_carrier": {"charge_before": 0, "captures": "electron", "zero_phonon_line_eV": 0.91, "mean_phonon_energy_meV": null, "huang_rhys_factor": null, "classical_barrier_to_nonradiative_capture_eV": null, "emission_peak_if_radiative_eV": 0.53, "emission_width_at_300_K_eV": null}}}}, "formation_energy_from_the_elements_in_mid_gap": {"about": "The guest comes from its element at 0 K, and any atom that it replaces returns to its own, so no compound limits their chemical potentials. The Fermi level is in the middle of HSE06's gap, and each method has its own lowest charge there. The elements have r²SCAN's structures and magnetic orders in each method, but for weak moments and moves worth under 0.05 eV, and any change that r²SCAN found in a larger supercell is added in each. Unless it's noted otherwise, the r²SCAN and rev-vdW-DF2 values are VASP's, shifted by our DFT code's difference from it on single points in r²SCAN. The HSE06 value comes from the same code and supercells as its levels, with no dispersion forces. The rev-vdW-DF2 value comes from single points in VASP on r²SCAN's structures and spins, at each charge within 0.5 eV of the lowest in r²SCAN. HSE06's and rev-vdW-DF2's formation energies haven't been checked against measurements. The charge in mid-gap is 0 in r²SCAN, −1 in HSE06.", "r²SCAN": {"program": "VASP, shifted towards our DFT code", "charge": 0, "energy_eV": 2.05}, "HSE06": {"program": "our DFT code", "charge": -1, "energy_eV": 2.29, "by_charge_with_fermi_level_at_valence_band_top_eV": {"+1": 2.09, "0": 2.31, "−1": 3.03}}, "rev-vdW-DF2": {"no_value": "In r²SCAN the state in mid-gap has a localised carrier that this functional isn't expected to hold, so it wasn't run."}, "agreement": {"on_the_sign": "they agree", "spread_eV": 0.24, "spread_as_percent_of_the_mean_size": 11}}, "explaining_quantities": {"about": "These are for the first supercell, and the charges that came out stable, except those whose energy is only an estimate. Each functional relaxes from the last one's structure, and stops once it's predicted to gain under 8 meV more (16 in r²SCAN, after its first step), so distances may be a few hundredths of an Å off its own minimum, or still the last one's. One k-point can split bonds that should be equal, by as much as 6% for a soft centre in a narrow gap, and so a splitting of that size doesn't show a real distortion. A guest's move off its site may be false too. Orbitals are Kohn–Sham ones at the supercell's one k-point, which misses the band edges, and count from that functional's own valence-band top with no correction for the cell's charge, so they aren't transition levels. The nearest atoms needn't all be bonded.", "host_band_edges_on_r²SCAN's_structure_with_the_mean_potentials_aligned": {"r²SCAN": {"valence_band_top_eV": 0.0, "conduction_band_bottom_eV": 1.06}, "HSE06": {"valence_band_top_eV": -0.17, "conduction_band_bottom_eV": 1.31}}, "host_static_permittivity_in_r²SCAN_principal_values": [13.1, 13.1, 13.1], "r²SCAN": {"moments_and_shares": "within VASP's atomic spheres", "nearest_atoms_of_the_replaced_atom_Å": {"As": [2.45, 2.45, 2.45, 2.45]}, "by_charge": {"+1": {"nearest_atoms_Å": {"As": [2.88, 2.89, 3.12, 3.12], "Ga": [3.5, 3.51, 3.51, 3.52]}, "guest_off_its_site_Å": 1.11, "largest_move_of_a_host_atom_Å": 0.92, "the_cell's_moment_μB": 0, "highest_filled_orbital": {"eV": -0.19, "percent_on_the_guest": 1}, "lowest_empty_orbital": {"eV": 0.57, "percent_on_the_guest": 7}}, "0": {"nearest_atoms_Å": {"As": [2.9, 2.93, 3.05, 3.09], "Ga": [3.49, 3.52, 3.61, 3.63]}, "guest_off_its_site_Å": 0.99, "largest_move_of_a_host_atom_Å": 0.94, "percent_of_the_trapped_carrier_on_the_guest": 8}, "-1": {"nearest_atoms_Å": {"As": [2.93, 2.93, 3.0, 3.11], "Ga": [3.32]}, "guest_off_its_site_Å": 0.97, "largest_move_of_a_host_atom_Å": 1.33, "the_cell's_moment_μB": 0, "highest_filled_orbital": {"percent_on_the_guest": 5}, "lowest_empty_orbital": {"eV": 1.53, "percent_on_the_guest": 0}}}}, "HSE06": {"moments_and_shares": "Hirshfeld's and Voronoi's, in our DFT code", "nearest_atoms_of_the_replaced_atom_Å": {"As": [2.45, 2.45, 2.45, 2.45]}, "by_charge": {"+1": {"nearest_atoms_Å": {"As": [2.88, 2.89, 3.13, 3.14, 3.56, 3.58], "Ga": [3.47, 3.49, 3.49, 3.51]}, "guest_off_its_site_Å": 1.15, "largest_move_of_a_host_atom_Å": 0.92, "the_cell's_moment_μB": 0, "highest_filled_orbital": {"eV": -0.2, "percent_on_the_guest": 2}, "lowest_empty_orbital": {"eV": 0.85, "percent_on_the_guest": 6}}, "0": {"nearest_atoms_Å": {"As": [2.93, 2.93, 3.05, 3.11], "Ga": [3.5, 3.53, 3.6, 3.63]}, "guest_off_its_site_Å": 0.99, "largest_move_of_a_host_atom_Å": 0.95, "the_cell's_moment_μB": 1, "moment_on_the_guest_μB": 0.07, "highest_filled_orbital": {"eV": 0.25, "percent_on_the_guest": 5}, "lowest_empty_orbital": {"eV": 1.05, "percent_on_the_guest": 7}}, "-1": {"nearest_atoms_Å": {"As": [2.93, 2.94, 2.99, 3.13], "Ga": [3.29, 3.66, 3.66]}, "guest_off_its_site_Å": 0.99, "largest_move_of_a_host_atom_Å": 1.35, "the_cell's_moment_μB": 0, "highest_filled_orbital": {"eV": 0.25, "percent_on_the_guest": 5}, "lowest_empty_orbital": {"eV": 1.93, "percent_on_the_guest": 1}}}}, "DD-RSH-CAM": {"moments_and_shares": "Hirshfeld's and Voronoi's, in our DFT code", "nearest_atoms_of_the_replaced_atom_Å": {"As": [2.44, 2.44, 2.44, 2.44]}, "by_charge": {"+1": {"nearest_atoms_Å": {"As": [2.89, 2.89, 3.13, 3.13, 3.53, 3.56], "Ga": [3.47, 3.48, 3.49, 3.5]}, "guest_off_its_site_Å": 1.17, "largest_move_of_a_host_atom_Å": 0.94, "the_cell's_moment_μB": 0, "highest_filled_orbital": {"eV": -0.2, "percent_on_the_guest": 2}, "lowest_empty_orbital": {"eV": 0.97, "percent_on_the_guest": 6}}, "0": {"nearest_atoms_Å": {"As": [2.93, 2.94, 3.04, 3.09], "Ga": [3.5, 3.53, 3.59, 3.63]}, "guest_off_its_site_Å": 1.01, "largest_move_of_a_host_atom_Å": 0.97, "the_cell's_moment_μB": 1, "moment_on_the_guest_μB": 0.07, "highest_filled_orbital": {"eV": 0.28, "percent_on_the_guest": 6}, "lowest_empty_orbital": {"eV": 1.16, "percent_on_the_guest": 7}}, "-1": {"nearest_atoms_Å": {"As": [2.93, 2.94, 3.0, 3.12], "Ga": [3.28, 3.66, 3.66]}, "guest_off_its_site_Å": 1.0, "largest_move_of_a_host_atom_Å": 1.38, "the_cell's_moment_μB": 0, "highest_filled_orbital": {"eV": 0.26, "percent_on_the_guest": 5}, "lowest_empty_orbital": {"eV": 2.04, "percent_on_the_guest": 2}}}}}, "structure": {"host": {"relaxed_in": "r²SCAN", "relaxed_by": "our DFT code", "cell": {"a": 11.34}, "sites": [["Ga", "4a", 0, 0, 0], ["Ga", "24g", 0.0002, 0.25, 0.25], ["Al", "4b", 0.5, 0.5, 0.5], ["As", "16e", 0.3751, 0.3751, 0.3751], ["As", "16e", 0.875, 0.875, 0.875]], "starting_structure": "an ordered model of a disordered alloy, made by putting other elements into a structure from the Materials Project or the Crystallography Open Database and relaxing it with the learned potential PET-OMat"}, "defect_in_r²SCAN": {"supercell_vectors_Å": [[0.0, 11.34, 0.0], [-11.34, 0.0, 0.0], [0.0, 0.0, 11.34]], "the_16_nearest_atoms_from_the_guest_by_charge_Å": {"+1": [["As", -0.58, -1.99, -2.0], ["As", -0.62, 2.0, 1.99], ["As", 2.48, 1.31, -1.36], ["As", 2.48, -1.36, 1.31], ["Ga", -1.8, 0.03, 3.0], ["Ga", -1.79, 3.02, 0.02], ["Ga", -1.79, -3.02, -0.08], ["Ga", -1.77, -0.08, -3.05], ["As", -3.03, 1.36, -1.41], ["As", -3.06, -1.4, 1.36], ["Ga", 1.22, -2.82, 2.76], ["Ga", 1.23, 2.77, -2.83], ["Ga", 1.39, 2.92, 2.89], ["Ga", 1.35, -2.98, -3.0], ["As", -0.27, -1.44, 4.21], ["As", -0.26, 4.23, -1.46]], "0": [["As", -0.83, -1.89, -2.05], ["As", -0.9, 2.05, 1.89], ["As", 2.42, -1.33, 1.28], ["As", 2.35, 1.4, -1.45], ["Ga", -1.96, 0.08, 2.89], ["Ga", -1.95, -2.93, -0.13], ["Ga", -1.94, 3.04, -0.08], ["Ga", -1.93, 0.03, -3.08], ["As", -3.24, -1.35, 1.3], ["As", -3.22, 1.45, -1.5], ["Ga", 1.08, -2.76, 2.7], ["Ga", 1.08, 2.86, -2.91], ["Ga", 1.11, 2.98, 2.82], ["Ga", 1.11, -2.87, -3.03], ["As", -0.42, -1.37, 4.14], ["As", -0.42, -4.19, 1.31]], "-1": [["As", 2.32, -0.8, 1.6], ["As", -0.8, 2.33, 1.6], ["As", -1.49, -1.49, -2.13], ["As", 2.01, 2.01, -1.28], ["Ga", -2.35, -2.35, 0.02], ["Ga", -2.23, 0.71, -2.85], ["Ga", 0.71, -2.23, -2.85], ["Ga", 0.8, -2.15, 2.93], ["Ga", -2.15, 0.8, 2.93], ["As", -0.71, -3.54, 1.47], ["As", -3.53, -0.71, 1.47], ["Ga", 3.61, -2.17, 0.12], ["Ga", -2.17, 3.61, 0.12], ["As", -3.54, 2.13, -1.32], ["As", 2.14, -3.54, -1.32], ["As", -0.71, -0.71, 4.28]]}}}, "notes": {"on all the methods": ["Charges from +1 to −1 were calculated, in a supercell of 64 atoms whose images lie 11.3 Å apart. There, at one mean-value k-point, away from Γ, VASP relaxed 49 defect structures with PBEsol, and then, with r²SCAN, the best at each charge that the defect held. A relaxation stops, often at its first step in the second functional, once it is predicted to gain under 4 meV more in the first or 8 meV in the second (16 after its first step), and that gain is counted. One that runs out of steps may have up to 50 meV left. The size correction (after Kumagai and Oba) uses a static permittivity of 13.1. Of the structures in PBEsol, 36 began from random distortions, at charges of +1, 0 and −1. Where PBEsol left other forms near the best there, the lowest few were relaxed in r²SCAN too. Last, four in PBEsol began from the best structure of a nearby charge. That stage found no clearly lower state that is counted. Since the first supercell's size can decide between close structures, one more of them, at a charge of 0, was relaxed in r²SCAN in a larger one too. No clearly lower state came of that.", "This Ba has no valence electron left to give once the defect's charge is −1, so at +1 the further holes are on the host's atoms.", "Only the nearest neighbours are listed, so longer bonds may be left out.", "Every value leaves out spin–orbit coupling, which in r²SCAN narrows the host's gap by 0.10 eV (10%).", "The host was relaxed with its symmetry kept. On a coarser k-mesh that both codes took, VASP's gap with the supercell's PAW files differs from our DFT code's in HSE06 by −0.015 eV (−1.0%), and in DD-RSH-CAM by −0.066 eV (−3.8%). The conduction-band bottom is set by our DFT code's gap, so depths below it from VASP's cells would change by as much against VASP's own.", "DD-RSH-CAM's share of exact exchange comes from the electronic permittivity in r²SCAN, and wasn't made self-consistent. Fitted to the screening in the random-phase approximation on r²SCAN's bands, its inverse range is 1.20 Å⁻¹.", "The search can still miss a lower structure. In 91 settled defects of a random sample, twelve further random starting structures at each charge that they held lowered the least energy at some Fermi level by over 0.1 eV in 11, in r²SCAN's first supercell. The median of those falls was 0.4 eV (17% of the gap), and the largest 1.9 eV. Counting unstable charges too, 27 of 424 states fell by over 0.1 eV. This record's values include no such further random structures.", "To scale any error here, 0.1 eV is 6.7% of this crystal's gap in HSE06. The tests and other runs of ours that the methods' notes cite mostly used earlier builds of the programs."], "on r²SCAN": ["Aligned by the mean electrostatic potential, HSE06's valence-band top lies 0.17 eV below r²SCAN's, and its conduction-band bottom 0.25 eV above r²SCAN's, whose gap is 1.06 eV with the supercell's settings. Unless it is said below, a deep level stays put while those edges move, so its depth changes by that edge's shift.", "With r²SCAN, VASP also relaxed the states that are stable or nearly so in a larger supercell, of 128 atoms whose images lie 16.0 Å apart, and corrected them likewise. That changed their energies by +0.33 eV at +1, +0.15 eV at 0, +0.10 eV at 0 with the hole trapped and +0.15 eV at −1. In that cell they and the perfect crystal were last relaxed with four k-points in place of one, which by itself changed their energies by up to 0.07 eV, except that a state with a trapped or a widely spread carrier kept one, and takes that change from a state without it. The results include those changes, while the structures and the relaxation that follows a capture are the first cell's. Any other charge takes the change of the nearest one that was repeated without a trapped carrier. Counting from the valence-band top, the first cell alone gave (+1/0) unsettled at 0.49 eV; (0/−1) at 0.75 eV. A still larger cell might move the formation energy by up to as much again, either way.", "The level (+1/0) isn't settled, since if the localised hole comes out too deep, it comes out too near the valence band. The crossing (+1/−1) doesn't depend on that, and lies 0.53 eV above the valence-band top. At the level (0/−1) the hole is localised on and around one As (one with 1 Ba and 3 Ga neighbours). Its energy is taken from the orbital that it empties, in the distorted cell with that orbital filled, since r²SCAN would spread it out, and moves with the valence-band top from r²SCAN to HSE06.", "At a charge of −1, it has 4 As at 2.93 to 3.11 Å and 1 Ga at 3.32 Å, where Al had 4 As at 2.45 Å, and lies 1.0 Å off the site, and one As atom has moved 1.3 Å away from the defect's site. At a charge of +1, it has 4 As at 2.88 to 3.12 Å and 3 Ga at 3.50 Å, where Al had 4 As at 2.45 Å, and lies 1.1 Å off the site, and 2 As atoms have moved 0.8 to 0.9 Å away from the defect's site. At a charge of 0 the defect has the localised hole. 26% of its orbital is on one As, with 26% on another As and 8% on one Ba, up to 5.6 Å away. The first As's 3 bonds to Ga, of 2.38 to 2.43 Å, lengthen by between 0.02 and 0.05 Å, and its bond to Ba, of 2.93 Å, hardly changes. The As moves 0.53 Å relative to those neighbours.", "These energies put the crystal 2 meV per atom above its competing phases of other formulas, which is within the functional's error, so it is taken as level with them, which narrows the chemical potentials' range or fixes them.", "The following capture's numbers are only for information, and aren't settled, since the carrier is loosely trapped, and in an earlier test in GaN such a one's emission came out 0.8 eV too low, or 23% of its gap. At a charge of 0 the defect can capture an electron from the conduction-band bottom, which frees 0.69 eV. The atoms then move, by 10.7 amu^½ Å in mass-weighted distance, and give 0.38 eV to phonons, so the emission peaks at 0.31 eV. Of that relaxation, 0.02 eV is the correction for the cell's size, mostly for the ions' polarisation beyond it. The motion and its forces are only those within the cell. Any error in HSE06's gap passes into these energies. So this capture's relaxation probably includes a step from one well to another, which one pair of parabolas doesn't describe, and no phonon energy, Huang–Rhys factor, barrier or width is given.", "These numbers aren't settled, and are only for information. Counted from the valence-band top, the runs put the level (+1/0) at 0.26 eV.", "The supercell's shape and volume were held, and the strain around this Ba reaches its images, so the formation energies may be too high or too low.", "In GaN, two holes that spread as far over their neighbours as this one still came out about 0.2 eV too deep, or 6% of its gap, in the larger supercell. The charge 0 is stable by only 0.27 eV, which is within this method's error, so it may not be stable at all.", "The chemical potentials rest on energies at 0 K in r²SCAN, by our DFT code, of the elements, the host and any competing phases, each relaxed within its symmetry and searched for lower magnetic states in small cells. Those phases were picked from lists of known and predicted crystals by earlier calculations and learned potentials' estimates, so one may have been missed. Unmeasured cells that seem to be only the host with a little of the guest weren't counted."], "on HSE06": ["Our DFT code then relaxed the perfect cell and four of the defect's structures in HSE06, on the same lattice. The perfect cell's atoms hardly moved. The valence-band top and the gap of 1.48 eV are HSE06's by our DFT code for the crystal's own cell, whose atoms were relaxed likewise, but on a k-mesh and with its symmetry kept. That hardly changed the gap.", "At each structure's end our DFT code searched for a lower electronic state, with the net spin free. The atoms were held in that search, so it can miss a state that is lower only once they have moved. For the states that count it found none more than 0.03 eV lower.", "With r²SCAN, VASP also relaxed the states that are stable or nearly so in a larger supercell, of 128 atoms whose images lie 16.0 Å apart, and corrected them likewise. That changed their energies by +0.33 eV at +1, +0.10 eV at 0 and +0.15 eV at −1. In that cell they and the perfect crystal were last relaxed with four k-points in place of one, which by itself changed their energies by up to 0.07 eV, except that a state with a trapped or a widely spread carrier kept one, and takes that change from a state without it. HSE06 wasn't run in that cell, and its energies at those charges are given the same changes. Any other charge takes the change of the nearest one that was repeated without a trapped carrier. Where its own hole is spread and not trapped, that state takes the change of the one without it.", "As the Fermi level rises through the gap, the defect's charge goes from +1 to 0, then −1. (+1/0) lies 0.22 eV above the valence-band top and 1.27 eV below the conduction-band bottom. (0/−1) lies 0.73 eV above the valence-band top and 0.76 eV below the conduction-band bottom.", "Counting from the valence-band top, the study from r²SCAN's energies, in the same gap, has (+1/0) unsettled at 0.26 eV; (0/−1) at 0.80 eV. That study's energy at a charge of 0 isn't plain r²SCAN's, whose self-interaction tends to spread a carrier. The trapped hole's energy is taken from its orbital, as calculated in the same structure without that carrier.", "At a charge of −1, it has 4 As at 2.93 to 3.13 Å and 1 Ga at 3.29 Å, where Al had 4 As at 2.45 Å, and lies 1.0 Å off the site, and one As atom has moved 1.3 Å away from the defect's site. At a charge of 0, with one unpaired electron and 54% of the atoms' spin on two As, it has 4 As at 2.93 to 3.11 Å and 2 Ga at 3.50 to 3.53 Å, where Al had 4 As at 2.45 Å, and lies 1.0 Å off the site, and 2 As atoms have moved 0.9 Å away from the defect's site. At a charge of +1, it has 4 As at 2.88 to 3.14 Å and 4 Ga at 3.47 to 3.51 Å, where Al had 4 As at 2.45 Å, and lies 1.2 Å off the site, and 2 As atoms have moved 0.8 to 0.9 Å away from the defect's site.", "The defect's own relaxation in HSE06 gained 0.01 eV at +1, 0.01 eV at 0 and 0.01 eV at −1. With self-interaction taken out, the study in r²SCAN traps a hole 0.80 eV from the valence-band top, at a charge of 0. Methods can differ by half an eV or more on such a carrier, even on one structure.", "At a charge of 0 the defect can capture an electron from the conduction-band bottom, which frees 0.76 eV. The atoms then move, by 10.9 amu^½ Å in mass-weighted distance, and give 0.38 eV to phonons, so the emission peaks at 0.38 eV. Of that relaxation, 0.02 eV is the correction for the cell's size, mostly for the ions' polarisation beyond it. The motion and its forces are only those within the cell. Any error in HSE06's gap passes into these energies. So this capture's relaxation probably includes a step from one well to another, which one pair of parabolas doesn't describe, and no phonon energy, Huang–Rhys factor, barrier or width is given. This hybrid's light, as it's calculated here, wasn't checked against measurement. This capture's relaxation rests on one k-point in the first supercell, and has no usable check on more. "], "on DD-RSH-CAM": ["Our DFT code then relaxed the perfect cell and four of the defect's structures in DD-RSH-CAM, on the same lattice. The perfect cell's atoms moved by up to 0.01 Å, which gained 0.00 eV, and the defect's structures were given the same moves beforehand. The valence-band top and the gap of 1.71 eV are DD-RSH-CAM's by our DFT code for the crystal's own cell, whose atoms were relaxed likewise, but on a k-mesh and with its symmetry kept. That hardly changed the gap. DD-RSH-CAM's share of exact exchange falls from 100% at short range to 9% at long range, which is the inverse of the crystal's electronic permittivity, and is half way between at 0.4 Å.", "At each structure's end our DFT code searched for a lower electronic state, with the net spin free. The atoms were held in that search, so it can miss a state that is lower only once they have moved. For the states that count it found none more than 0.03 eV lower.", "With r²SCAN, VASP also relaxed the states that are stable or nearly so in a larger supercell, of 128 atoms whose images lie 16.0 Å apart, and corrected them likewise. That changed their energies by +0.33 eV at +1, +0.10 eV at 0 and +0.15 eV at −1. In that cell they and the perfect crystal were last relaxed with four k-points in place of one, which by itself changed their energies by up to 0.07 eV, except that a state with a trapped or a widely spread carrier kept one, and takes that change from a state without it. DD-RSH-CAM wasn't run in that cell, and its energies at those charges are given the same changes. Any other charge takes the change of the nearest one that was repeated without a trapped carrier. Where its own hole is spread and not trapped, that state takes the change of the one without it.", "As the Fermi level rises through the gap, the defect's charge goes from +1 to 0, then −1. (+1/0) lies 0.30 eV above the valence-band top and 1.40 eV below the conduction-band bottom. (0/−1) lies 0.79 eV above the valence-band top and 0.91 eV below the conduction-band bottom.", "Counting from the valence-band top, the study from r²SCAN's energies, in HSE06's gap of 1.5 eV, has (+1/0) unsettled at 0.26 eV; (0/−1) at 0.80 eV. That puts (0/−1) 0.69 eV below HSE06's conduction-band bottom. That study's energy at a charge of 0 isn't plain r²SCAN's, whose self-interaction tends to spread a carrier. The trapped hole's energy is taken from its orbital, as calculated in the same structure without that carrier.", "At a charge of −1, it has 4 As at 2.93 to 3.12 Å and 1 Ga at 3.28 Å, where Al had 4 As at 2.44 Å, and lies 1.0 Å off the site, and one As atom has moved 1.4 Å away from the defect's site. At a charge of 0, with one unpaired electron and 54% of the atoms' spin on two As, it has 4 As at 2.93 to 3.09 Å and 2 Ga at 3.50 to 3.53 Å, where Al had 4 As at 2.44 Å, and lies 1.0 Å off the site, and 2 As atoms have moved 0.9 to 1.0 Å away from the defect's site. At a charge of +1, it has 4 As at 2.89 to 3.13 Å and 4 Ga at 3.47 to 3.50 Å, where Al had 4 As at 2.44 Å, and lies 1.2 Å off the site, and 2 As atoms have moved 0.9 Å away from the defect's site.", "The defect's own relaxation in DD-RSH-CAM gained 0.02 eV at +1, 0.02 eV at 0 and 0.02 eV at −1. With self-interaction taken out, the study in r²SCAN traps a hole 0.80 eV from the valence-band top, at a charge of 0. Methods can differ by half an eV or more on such a carrier, even on one structure.", "At a charge of 0 the defect can capture an electron from the conduction-band bottom, which frees 0.91 eV. The atoms then move, by 11.2 amu^½ Å in mass-weighted distance, and give 0.38 eV to phonons, so the emission peaks at 0.53 eV. Of that relaxation, 0.02 eV is the correction for the cell's size, mostly for the ions' polarisation beyond it. The motion and its forces are only those within the cell. Any error in DD-RSH-CAM's gap passes into these energies. So this capture's relaxation probably includes a step from one well to another, which one pair of parabolas doesn't describe, and no phonon energy, Huang–Rhys factor, barrier or width is given. This hybrid's light, as it's calculated here, wasn't checked against measurement. This capture's relaxation rests on one k-point in the first supercell, and has no usable check on more. "]}, "run_times": ["HSE06 single point, with a search for lower states, in our DFT code, 2 runs (64 atoms): 113 to 180 s each on 8 vCPUs (AMD EPYC, Intel Xeon).", "HSE06 relaxation, with a search for lower states, in our DFT code, 6 runs (64 atoms): 117 to 495 s each on 8 vCPUs (AMD EPYC, Intel Xeon).", "HSE06 band edges of the host in our DFT code, 2 runs (16 atoms): 17 to 40 s each on 16 vCPUs (AMD EPYC, Intel Xeon).", "HSE06 relaxation of the host's own cell in our DFT code (16 atoms): 37 s on 16 vCPUs (Intel Xeon).", "DD-RSH-CAM single point, with a search for lower states, in our DFT code, 2 runs (64 atoms): 146 to 259 s each on 8 vCPUs (AMD EPYC, Intel Xeon).", "DD-RSH-CAM relaxation, with a search for lower states, in our DFT code, 6 runs (64 atoms): 169 to 1,626 s each on 8 vCPUs (AMD EPYC, Intel Xeon).", "DD-RSH-CAM band edges of the host in our DFT code (16 atoms): 20 s on 16 vCPUs (AMD EPYC).", "DD-RSH-CAM relaxation of the host's own cell in our DFT code (16 atoms): 61 s on 8 vCPUs (AMD EPYC).", "DD-RSH-CAM band edges of the host in our DFT code (16 atoms): 48 s on 8 vCPUs (AMD EPYC).", "HSE06 single point of a reference in our DFT code, 2 runs (1 atoms): 9 to 11 s each on 8 vCPUs (AMD EPYC).", "r²SCAN single point, with a search for lower states, in our DFT code, 4 runs (64 atoms): 52 to 102 s each on 8 vCPUs (AMD EPYC, Intel Xeon).", "r²SCAN single point of a reference in our DFT code, 2 runs (1 atoms): 2 to 6 s each on 8 vCPUs (AMD EPYC, Intel Xeon)."]}